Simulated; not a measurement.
{"step": "cyclo[C(CH2CH3)(O)CHCCCH]* → CH3CH2C(O)CHCCCH*", "face": "Ir(100)", "about": "Part of a network of reactions for the thermal atomic layer deposition of Ir on itself. The slab was cut from the crystal at rev-vdW-DF2's lattice (a = 3.859 Å), and is 7.7 Å thick, with its lowest 60% of atoms held. In rev-vdW-DF2 its surface energy is 22% above that of the lowest face that was tried, (111). In rev-vdW-DF2's tests of this slab with Cl, CO and an adatom, a finer k-mesh than the energies' moved an energy of adsorption by up to 0.009 eV (0.5%), a wider cell (where the site was the same) by 0.02 eV (0.9%), and more held layers by 0.06 eV (3.3%), where the percentages are of those energies' mean size. This face is as it was cut. A real clean Ir(100) takes on a denser, nearly hexagonal top layer, which many adsorbates undo, and which wasn't calculated.", "method": "Plane-wave PAW DFT in our DFT code. rev-vdW-DF2 made the structures and vibrations, from starts that learned potentials proposed, and r²SCAN+rVV10, optB88-vdW and RPBE are single points on those structures. optB88-vdW is close kin to rev-vdW-DF2, so their agreement shows little, and RPBE has no dispersion, so it binds large fragments too weakly. A star marks what is adsorbed. Each fragment is alone in its cell on a clean face, where a film that grows is crowded and rough. Energies are electronic, with no zero-point energy unless they say so. The slab is Ir80, with its lowest 48 atoms held, in a cell of 1.19 nm² by 27.5 Å, with a dipole correction. Its k-mesh is 2×2 shifted for structures and 3×3 shifted for energies, which are extrapolated from a Gaussian smearing of 0.2 eV. Each energy had a search for lower electronic states. rev-vdW-DF2's also tested for a magnet, and the other methods have spin only where it found one. Wavenumbers are with the slab held still, so by the reduced mass the stretch of a bond to one of its atoms is too low, by up to about half where that atom is much the lighter. Reactants and products are each at their lowest found, and apart, from runs that aren't among those timed here. Atoms count as bonded within 1.22 times the sum of their covalent radii plus 0.1 Å, and hollows of different stacking aren't told apart.", "search": "The learned potential PET-MAD began 18 scans and 40 guesses with the bonds half made, and refined the lowest, which it also tried at 24 other places. Another learned potential climbed from 32 copies of the lowest tops. DFT tried 3 of the lowest paths, and a lower one may exist. Moves between sites and conformers are taken to be faster than the step. One calculator jumped between all these structures, which is the likely cause of any warning on its trajectory's energy.", "known_errors": ["Against 15 barriers of small molecules on Ru, Rh, Ir and NiAl, derived from measurements (three are those of functionals that match molecular beams, one of them RPBE), the mean absolute error was 0.41 eV (46% of the mean size) in rev-vdW-DF2, 0.50 (55%) in r²SCAN+rVV10, 0.35 (39%) in optB88-vdW and 0.16 (18%) in RPBE. On average rev-vdW-DF2 put the 7 from the gas 0.56 eV (77%) too low, the 5 splittings on the surface 0.29 eV (31%) too low and the 3 recombinations 0.28 eV (22%) too high. In rev-vdW-DF2, 29 differences between them of over 0.2 eV (0.87 on average) were 58% off, and 86% had the right sign. So rev-vdW-DF2 missed our pass mark (0.2 eV and 25%, with differences under 50% off and 85% right in sign). RPBE met it. Trends between faces are barely tested. No measured case had a halogen, a precursor or a large ligand, or was on Mo or a silicide.", "A random 162 steps were searched again on PET-MAD alone, about three times as hard and from another seed. In rev-vdW-DF2 its top was over 0.1 eV lower (about 14% of a typical barrier) in 24, and that much higher in 11. Only 10 of the lower ones were converged saddles that lead to the products, and those were at most 0.5 eV lower.", "As a test of the program alone, VASP made r²SCAN+rVV10 single points on the same structures for 1099 steps of smaller fragments without spin. Its barriers differed from our DFT code's by a mean 0.004 eV (0.6% of their mean size), and by at most 0.03."], "outcome": "The top is a saddle that was converged on DFT's forces, with a negative curvature along its mode. DFT relaxations from its two sides gave the structures before and after it. Those could stop at 0.05 eV/Å, so either may be a shelf and no true minimum.", "top_above_the_reactants_eV": {"rev-vdW-DF2": 1.0, "r²SCAN+rVV10": 1.06, "optB88-vdW": 0.96, "RPBE": 0.84, "range": "0.22 eV, 23% of their mean size (0.10 eV without RPBE)"}, "reaction_energy_eV": {"rev-vdW-DF2": -0.41, "r²SCAN+rVV10": -0.53, "optB88-vdW": -0.39, "RPBE": -0.32, "range": "0.21 eV, 51% of their mean size (0.14 eV without RPBE)", "signs": "agree"}, "rates": {"about": "By transition-state theory, at kT/h over the highest in free energy of the top and the two sides, with no tunnelling, diffusion or count of equivalent paths. Where two fragments meet, a constant is per site, and is to be multiplied by both coverages. The adsorbate's atoms vibrate harmonically on a rigid slab, with imaginary modes and those under 50 cm⁻¹ raised to that, which understates the entropy of what is loosely bound.", "°C": [200, 300, 400], "forward": {"rev-vdW-DF2_zero_point_change_to_the_top_eV": -0.09, "rev-vdW-DF2_prefactor_over_the_top_at_300_°C_per_s": "2.4e+13", "log10_rate_constant_per_s": {"rev-vdW-DF2": [3.6, 5.4, 6.6], "r²SCAN+rVV10": [2.9, 4.8, 6.1], "optB88-vdW": [4.0, 5.7, 6.9], "RPBE": [5.2, 6.7, 7.8], "range": [2.3, 1.9, 1.7], "range_without_RPBE": [1.1, 0.9, 0.8]}}, "backward": {"rev-vdW-DF2_zero_point_change_to_the_top_eV": 0.0, "rev-vdW-DF2_prefactor_over_the_top_at_300_°C_per_s": "6.8e+12", "log10_rate_constant_per_s": {"rev-vdW-DF2": [-2.2, 0.4, 2.3], "r²SCAN+rVV10": [-4.1, -1.2, 0.9], "optB88-vdW": [-1.6, 0.9, 2.7], "RPBE": [0.4, 2.6, 4.1], "range": [4.5, 3.8, 3.2], "range_without_RPBE": [2.5, 2.1, 1.8]}}}, "in_rev-vdW-DF2": {"apart": {"cyclo[C(CH2CH3)(O)CHCCCH]*": "O to 2 Ir; C to 1 Ir (×2); C to 2 Ir (×2)", "CH3CH2C(O)CHCCCH*": "C to 2 Ir (×3); C to 1 Ir (×2); O to 1 Ir"}, "along_the_path": {"before": {"eV_against_the_top_on_the_structures_mesh": -0.98, "parting_C8–C14_Å": 1.55, "bonded": "O to 2 Ir; C to 1 Ir (×2); C to 2 Ir (×2)"}, "top": {"eV_against_the_top_on_the_structures_mesh": 0.0, "parting_C8–C14_Å": 2.27, "bonded": "O to 1 Ir; C to 1 Ir (×2); C to 2 Ir (×2)"}, "after": {"eV_against_the_top_on_the_structures_mesh": -0.63, "parting_C8–C14_Å": 3.85, "bonded": "O to 1 Ir; C to 1 Ir; C to 2 Ir (×3)"}}, "at_the_top": {"bonds_to_the_slab_Å": {"O9–Ir(s)": [2.12], "C10–Ir(s)": [2.1], "C12–Ir(s)": [2.04, 2.18], "C13–Ir(s)": [2.07, 2.19], "C14–Ir(s)": [1.98]}, "own_bonds_Å": {"C1–C5": 1.53, "C5–C8": 1.52, "C8–O9": 1.3, "C8–C10": 1.52, "C10–C12": 1.45, "C12–C13": 1.46, "C13–C14": 1.42}, "bader_charge_e": -0.73, "bader_charges_e": {"C1": 0.04, "C5": 0.05, "C8": 0.7, "O9": -1.03, "C10": -0.1, "C12": -0.21, "C13": -0.19, "C14": -0.22}, "work_function_eV": {"clean": 5.81, "with_it": 4.88}, "d_band_centre_of_the_bonded_atoms_when_clean_eV": -2.02, "largest_move_of_a_slab_atom_Å": 0.16, "wavenumbers_cm-1": "394i 70 91 147 156 212 227 258 282 341 384 429 497 515 572 592 616 645 757 772 788 830 864 956 987 1018 1052 1100 1124 1203 1230 1237 1271 1318 1368 1416 1442 1454 2890 2956 2970 3004 3019 3037 3099", "structure_Å": "C1 0.00 0.00 4.58; H2 -0.03 0.13 5.67; H3 -0.13 0.99 4.11; H4 0.99 -0.37 4.29; C5 -1.09 -0.97 4.13; H6 -0.92 -1.96 4.59; H7 -2.09 -0.65 4.45; C8 -1.12 -1.21 2.63; O9 0.06 -1.31 2.08; C10 -2.26 -2.04 2.07; H11 -2.37 -3.03 2.51; C12 -3.43 -1.37 1.50; C13 -3.39 0.08 1.51; C14 -2.22 0.68 2.04; H15 -2.01 1.41 2.83; Ir(s) 0.66 -1.94 0.14; Ir(s) -2.01 -2.05 -0.01; Ir(s) -4.78 -2.00 0.11; Ir(s) -4.76 0.78 0.12; Ir(s) -1.90 0.83 0.09"}}, "run_times": ["a search for a fragment's poses with the learned potential PET-MAD (95 atoms): 679 s on 16 vCPUs (Intel Xeon).", "a search for a step's saddles with the learned potential PET-MAD (95 atoms): 1,196 s on 16 vCPUs (AMD EPYC).", "rev-vdW-DF2 search for a saddle and its ends in our DFT code, with the learned potential PET-MAD choosing the steps (95 atoms): 3,670 s on 16 vCPUs (Intel Xeon).", "rev-vdW-DF2 relaxation of a slab in our DFT code (80 atoms): 58 s on 16 vCPUs (Intel Xeon).", "rev-vdW-DF2 single point on a slab in our DFT code, with a search for lower electronic states, 3 runs (80 to 95 atoms): 70 to 650 s each on 16 vCPUs (AMD EPYC, Intel Xeon).", "r²SCAN+rVV10 single point on a slab in our DFT code, with a search for lower electronic states, 2 runs (80 to 95 atoms): 261 to 372 s each on 16 vCPUs (AMD EPYC).", "optB88-vdW single point on a slab in our DFT code, with a search for lower electronic states, 2 runs (80 to 95 atoms): 65 to 104 s each on 16 vCPUs (AMD EPYC).", "RPBE single point on a slab in our DFT code, with a search for lower electronic states, 2 runs (80 to 95 atoms): 49 to 169 s each on 16 vCPUs (AMD EPYC, Intel Xeon).", "searches for saddles and their ends with a learned potential, and not DFT (95 atoms): 20 s on one shared H100.", "rev-vdW-DF2 force constants of an adsorbate by finite differences in our DFT code, 3 runs (95 atoms): 1,083 to 3,412 s each on 16 vCPUs (AMD EPYC, Intel Xeon)."]}